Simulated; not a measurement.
{"material": "amorphous Tm₀.₈Ti₀.₂O₁.₆ on GaN", "family": "amorphous insulators on GaN and silicon carbide", "design": {"channel": "GaN", "host": "Tm", "guest": "Ti", "share": 0.2, "nitrogen": 0}, "what": "one periodic stack of amorphous Tm₀.₈Ti₀.₂O₁.₆ and GaN(0001), with two interfaces", "formula": "Ga120Ti8Tm32H18N120O73", "method": "Quenched from the melt with the learned potential PET-MAD, and partly relaxed in r²SCAN (our DFT code) with the channel's inner planes held. The barriers use this stack's line-up, HSE06 edges for the channel, and dielectric-dependent PBE0 edges for the vibrating glass. The channel is two mirrored halves, whose backs are capped with hydrogen and face each other across a gap.", "check_against_measurements": {"summary": "Barriers for holes were compared with 18 photoemission values from three groups, mostly of simple oxides on GaN. A change of insulator within one group's values was 0.63 eV off, against 1.03 eV for predicting no change, but among the metal oxides alone it was hardly better than predicting no change. Barriers for electrons failed the same check (1.6 eV off, no better than no change), and oxynitrides, the interface's own dipole and the other properties are unchecked.", "properties": {"barrier for holes": {"bar": "missed, with an error in a change of 0.63 eV, where 0.5 was allowed and predicting no change gives 1.03", "least_change_taken_as_resolved": "0.65 eV"}}, "failed": {"barrier for electrons": "an error in a change of 1.63 eV, against a bar of 0.50 and 1.60 for predicting no change"}}, "known_limit": "Against 12 measured cases on GaN and SiC, ten of this method's conduction edges were within about 0.8 eV, as often high as low. MgO's was about 3 eV too low, and that of an oxide of Al and Ti 1.5 eV too high. So a change in the barrier for electrons between insulators was no better than predicting none. Where our DFT code holds a lanthanide's 4f shell in the core, it uses pslibrary's PAW files with an added f projector. That projector was set by agreement with VASP, so a repeat in VASP isn't wholly independent.", "caveats": ["The learned potential treated Tm as Lu. DFT has Tm with its 4f shell in the core, so the edges leave out any 4f levels.", "By our own rule, a cell is partly crystallised if its cations' strongest Bragg peak is over half a perfect crystal's. Glassy ones have 0.15 to 0.4 of it, and some lie between.", "The hybrid's gaps of these glasses can miss those of real films by about 2 eV either way. Silica's is 9.9 eV against a measured 8.9 (Afanas'ev and Stesmans, 2000), and MgO's barriers on GaN are 2.3 eV for holes and 0.1 for electrons, against a measured 1.2 and 2.8 (Supardan and colleagues, 2019)."], "quench_ps": 13.8, "partly_crystallised": false, "strongest_bragg_peak_of_the_cations": 0.326, "barriers_ev": {"electrons": 1.752, "holes": 0.693}, "r2scan_gap_at_one_k_point_ev": 2.363, "largest_force_left_ev_angstrom": 0.104, "structure_from_learned_potential": {"lattice_angstrom": [[9.567, 5.524, 0.0], [-9.567, 5.524, 0.0], [0.0, 0.0, 44.913]], "sites_fractional": [["Ga", 0.0002, 0.5053, 0.6256], ["Ga", 0.1687, 0.8417, 0.6227], ["Ga", 0.9992, 0.9993, 0.6254], ["Ga", 0.1658, 0.3361, 0.6265], ["Ga", 0.332, 0.6688, 0.6158], ["Ga", 0.3372, 0.1774, 0.6251], ["Ga", 0.5003, 0.5085, 0.6244], ["Ga", 0.6678, 0.8356, 0.626], ["Ga", 0.5, 0.0037, 0.6239], ["Ga", 0.669, 0.3342, 0.6244], ["Ga", 0.8304, 0.6686, 0.6225], ["Ga", 0.8363, 0.1712, 0.6267], ["N", 0.1661, 0.671, 0.6098], ["N", 0.3367, 0.0091, 0.6098], ["N", 0.1657, 0.1677, 0.6114], ["N", 0.3308, 0.5009, 0.6096], ["N", 0.5015, 0.8355, 0.6104], ["N", 0.504, 0.3421, 0.6106], ["N", 0.6642, 0.6717, 0.6093], ["N", 0.8331, 0.003, 0.6115], ["N", 0.6692, 0.1674, 0.6104], ["N", 0.8341, 0.503, 0.6101], ["N", 0.9993, 0.8354, 0.6096], ["N", 0.0, 0.3382, 0.6112], ["Ga", 0.1641, 0.6666, 0.5657], ["Ga", 0.3342, 0.002, 0.5667], ["Ga", 0.1664, 0.1663, 0.5676], ["Ga", 0.3328, 0.4975, 0.5659], ["Ga", 0.5028, 0.8356, 0.566], ["Ga", 0.5007, 0.3342, 0.5671], ["Ga", 0.666, 0.6674, 0.5664], ["Ga", 0.8336, 0.0008, 0.5676], ["Ga", 0.668, 0.1673, 0.5671], ["Ga", 0.8332, 0.5, 0.5668], ["Ga", 0.9995, 0.8341, 0.5664], ["Ga", 0.9998, 0.3335, 0.5677], ["N", 0.0, 0.5, 0.5526], ["N", 0.1667, 0.8333, 0.5526], ["N", 0.0, 0.0, 0.5526], ["N", 0.1667, 0.3333, 0.5526], ["N", 0.3333, 0.6667, 0.5526], ["N", 0.3333, 0.1667, 0.5526], ["N", 0.5, 0.5, 0.5526], ["N", 0.6667, 0.8333, 0.5526], ["N", 0.5, 0.0, 0.5526], ["N", 0.6667, 0.3333, 0.5526], ["N", 0.8333, 0.6667, 0.5526], ["N", 0.8333, 0.1667, 0.5526], ["Ga", 0.0, 0.5, 0.5091], ["Ga", 0.1667, 0.8333, 0.5091], ["Ga", 0.0, 0.0, 0.5091], ["Ga", 0.1667, 0.3333, 0.5091], ["Ga", 0.3333, 0.6667, 0.5091], ["Ga", 0.3333, 0.1667, 0.5091], ["Ga", 0.5, 0.5, 0.5091], ["Ga", 0.6667, 0.8333, 0.5091], ["Ga", 0.5, 0.0, 0.5091], ["Ga", 0.6667, 0.3333, 0.5091], ["Ga", 0.8333, 0.6667, 0.5091], ["Ga", 0.8333, 0.1667, 0.5091], ["N", 0.1667, 0.6667, 0.4948], ["N", 0.3333, 1.0, 0.4948], ["N", 0.1667, 0.1667, 0.4948], ["N", 0.3333, 0.5, 0.4948], ["N", 0.5, 0.8333, 0.4948], ["N", 0.5, 0.3333, 0.4948], ["N", 0.6667, 0.6667, 0.4948], ["N", 0.8333, 1.0, 0.4948], ["N", 0.6667, 0.1667, 0.4948], ["N", 0.8333, 0.5, 0.4948], ["N", 0.0, 0.8333, 0.4948], ["N", 1.0, 0.3333, 0.4948], ["Ga", 0.1667, 0.6667, 0.4512], ["Ga", 0.3333, 1.0, 0.4512], ["Ga", 0.1667, 0.1667, 0.4512], ["Ga", 0.3333, 0.5, 0.4512], ["Ga", 0.5, 0.8333, 0.4512], ["Ga", 0.5, 0.3333, 0.4512], ["Ga", 0.6667, 0.6667, 0.4512], ["Ga", 0.8333, 1.0, 0.4512], ["Ga", 0.6667, 0.1667, 0.4512], ["Ga", 0.8333, 0.5, 0.4512], ["Ga", 0.0, 0.8333, 0.4512], ["Ga", 1.0, 0.3333, 0.4512], ["N", 0.0, 0.5, 0.437], ["N", 0.1667, 0.8333, 0.437], ["N", 0.0, 0.0, 0.437], ["N", 0.1667, 0.3333, 0.437], ["N", 0.3333, 0.6667, 0.437], ["N", 0.3333, 0.1667, 0.437], ["N", 0.5, 0.5, 0.437], ["N", 0.6667, 0.8333, 0.437], ["N", 0.5, 0.0, 0.437], ["N", 0.6667, 0.3333, 0.437], ["N", 0.8333, 0.6667, 0.437], ["N", 0.8333, 0.1667, 0.437], ["Ga", 0.0, 0.5, 0.3934], ["Ga", 0.1667, 0.8333, 0.3934], ["Ga", 0.0, 0.0, 0.3934], ["Ga", 0.1667, 0.3333, 0.3934], ["Ga", 0.3333, 0.6667, 0.3934], ["Ga", 0.3333, 0.1667, 0.3934], ["Ga", 0.5, 0.5, 0.3934], ["Ga", 0.6667, 0.8333, 0.3934], ["Ga", 0.5, 0.0, 0.3934], ["Ga", 0.6667, 0.3333, 0.3934], ["Ga", 0.8333, 0.6667, 0.3934], ["Ga", 0.8333, 0.1667, 0.3934], ["N", 0.1667, 0.6667, 0.3792], ["N", 0.3333, 1.0, 0.3792], ["N", 0.1667, 0.1667, 0.3792], ["N", 0.3333, 0.5, 0.3792], ["N", 0.5, 0.8333, 0.3792], ["N", 0.5, 0.3333, 0.3792], ["N", 0.6667, 0.6667, 0.3792], ["N", 0.8333, 1.0, 0.3792], ["N", 0.6667, 0.1667, 0.3792], ["N", 0.8333, 0.5, 0.3792], ["N", 0.0, 0.8333, 0.3792], ["N", 1.0, 0.3333, 0.3792], ["H", 0.3333, 1.0, 0.3564], ["H", 0.1667, 0.1667, 0.3564], ["H", 0.3333, 0.5, 0.3564], ["H", 0.5, 0.8333, 0.3564], ["H", 0.6667, 0.6667, 0.3564], ["H", 0.6667, 0.1667, 0.3564], ["H", 0.8333, 0.5, 0.3564], ["H", 0.0, 0.8333, 0.3564], ["H", 1.0, 0.3333, 0.3564], ["Ga", 0.0064, 0.4999, 0.0019], ["Ga", 0.1673, 0.8349, 0.9996], ["Ga", 0.9993, 0.0038, 0.9993], ["Ga", 0.1709, 0.3367, 0.002], ["Ga", 0.3379, 0.6666, 0.0023], ["Ga", 0.3355, 0.1699, 0.0005], ["Ga", 0.5026, 0.499, 0.0], ["Ga", 0.6715, 0.8357, 0.9996], ["Ga", 0.5002, 0.9964, 0.9993], ["Ga", 0.6619, 0.3292, 0.002], ["Ga", 0.8367, 0.6655, 0.0024], ["Ga", 0.8347, 0.1693, 0.0001], ["N", 0.1698, 0.6703, 0.0144], ["N", 0.3337, 0.0006, 0.0137], ["N", 0.1675, 0.1671, 0.0144], ["N", 0.339, 0.5008, 0.0156], ["N", 0.5048, 0.8331, 0.0146], ["N", 0.4995, 0.3338, 0.0157], ["N", 0.6698, 0.668, 0.0139], ["N", 0.8332, 0.0023, 0.0145], ["N", 0.6656, 0.1634, 0.0144], ["N", 0.8356, 0.4967, 0.0144], ["N", 0.0018, 0.837, 0.014], ["N", 0.0013, 0.3321, 0.0153], ["Ga", 0.1673, 0.6677, 0.0581], ["Ga", 0.3337, 0.0002, 0.0574], ["Ga", 0.1668, 0.1663, 0.0578], ["Ga", 0.3345, 0.4999, 0.0585], ["Ga", 0.5013, 0.8339, 0.0579], ["Ga", 0.4995, 0.3334, 0.0585], ["Ga", 0.6664, 0.667, 0.0578], ["Ga", 0.8333, 0.0002, 0.0577], ["Ga", 0.6664, 0.1655, 0.0578], ["Ga", 0.8335, 0.4991, 0.0582], ["Ga", 0.0009, 0.8348, 0.0578], ["Ga", 0.9998, 0.3325, 0.0584], ["N", 0.0, 0.5, 0.0721], ["N", 0.1667, 0.8333, 0.0721], ["N", 0.0, 0.0, 0.0721], ["N", 0.1667, 0.3333, 0.0721], ["N", 0.3333, 0.6667, 0.0721], ["N", 0.3333, 0.1667, 0.0721], ["N", 0.5, 0.5, 0.0721], ["N", 0.6667, 0.8333, 0.0721], ["N", 0.5, 0.0, 0.0721], ["N", 0.6667, 0.3333, 0.0721], ["N", 0.8333, 0.6667, 0.0721], ["N", 0.8333, 0.1667, 0.0721], ["Ga", 0.0, 0.5, 0.1157], ["Ga", 0.1667, 0.8333, 0.1157], ["Ga", 0.0, 0.0, 0.1157], ["Ga", 0.1667, 0.3333, 0.1157], ["Ga", 0.3333, 0.6667, 0.1157], ["Ga", 0.3333, 0.1667, 0.1157], ["Ga", 0.5, 0.5, 0.1157], ["Ga", 0.6667, 0.8333, 0.1157], ["Ga", 0.5, 0.0, 0.1157], ["Ga", 0.6667, 0.3333, 0.1157], ["Ga", 0.8333, 0.6667, 0.1157], ["Ga", 0.8333, 0.1667, 0.1157], ["N", 0.1667, 0.6667, 0.1299], ["N", 0.3333, 1.0, 0.1299], ["N", 0.1667, 0.1667, 0.1299], ["N", 0.3333, 0.5, 0.1299], ["N", 0.5, 0.8333, 0.1299], ["N", 0.5, 0.3333, 0.1299], ["N", 0.6667, 0.6667, 0.1299], ["N", 0.8333, 1.0, 0.1299], ["N", 0.6667, 0.1667, 0.1299], ["N", 0.8333, 0.5, 0.1299], ["N", 0.0, 0.8333, 0.1299], ["N", 1.0, 0.3333, 0.1299], ["Ga", 0.1667, 0.6667, 0.1735], ["Ga", 0.3333, 1.0, 0.1735], ["Ga", 0.1667, 0.1667, 0.1735], ["Ga", 0.3333, 0.5, 0.1735], ["Ga", 0.5, 0.8333, 0.1735], ["Ga", 0.5, 0.3333, 0.1735], ["Ga", 0.6667, 0.6667, 0.1735], ["Ga", 0.8333, 1.0, 0.1735], ["Ga", 0.6667, 0.1667, 0.1735], ["Ga", 0.8333, 0.5, 0.1735], ["Ga", 0.0, 0.8333, 0.1735], ["Ga", 1.0, 0.3333, 0.1735], ["N", 0.0, 0.5, 0.1877], ["N", 0.1667, 0.8333, 0.1877], ["N", 0.0, 0.0, 0.1877], ["N", 0.1667, 0.3333, 0.1877], ["N", 0.3333, 0.6667, 0.1877], ["N", 0.3333, 0.1667, 0.1877], ["N", 0.5, 0.5, 0.1877], ["N", 0.6667, 0.8333, 0.1877], ["N", 0.5, 0.0, 0.1877], ["N", 0.6667, 0.3333, 0.1877], ["N", 0.8333, 0.6667, 0.1877], ["N", 0.8333, 0.1667, 0.1877], ["Ga", 0.0, 0.5, 0.2313], ["Ga", 0.1667, 0.8333, 0.2313], ["Ga", 0.0, 0.0, 0.2313], ["Ga", 0.1667, 0.3333, 0.2313], ["Ga", 0.3333, 0.6667, 0.2313], ["Ga", 0.3333, 0.1667, 0.2313], ["Ga", 0.5, 0.5, 0.2313], ["Ga", 0.6667, 0.8333, 0.2313], ["Ga", 0.5, 0.0, 0.2313], ["Ga", 0.6667, 0.3333, 0.2313], ["Ga", 0.8333, 0.6667, 0.2313], ["Ga", 0.8333, 0.1667, 0.2313], ["N", 0.1667, 0.6667, 0.2456], ["N", 0.3333, 1.0, 0.2456], ["N", 0.1667, 0.1667, 0.2456], ["N", 0.3333, 0.5, 0.2456], ["N", 0.5, 0.8333, 0.2456], ["N", 0.5, 0.3333, 0.2456], ["N", 0.6667, 0.6667, 0.2456], ["N", 0.8333, 1.0, 0.2456], ["N", 0.6667, 0.1667, 0.2456], ["N", 0.8333, 0.5, 0.2456], ["N", 0.0, 0.8333, 0.2456], ["N", 1.0, 0.3333, 0.2456], ["H", 0.3333, 1.0, 0.2683], ["H", 0.1667, 0.1667, 0.2683], ["H", 0.3333, 0.5, 0.2683], ["H", 0.5, 0.8333, 0.2683], ["H", 0.6667, 0.6667, 0.2683], ["H", 0.6667, 0.1667, 0.2683], ["H", 0.8333, 0.5, 0.2683], ["H", 0.0, 0.8333, 0.2683], ["H", 1.0, 0.3333, 0.2683], ["O", 0.8501, 0.7749, 0.7635], ["Tm", 0.3696, 0.5088, 0.8807], ["O", 0.4908, 0.0671, 0.7216], ["O", 0.3747, 0.3383, 0.9104], ["O", 0.5018, 0.1888, 0.91], ["O", 0.071, 0.7747, 0.8634], ["Tm", 0.6086, 0.0999, 0.8831], ["O", 0.6429, 0.6538, 0.7215], ["O", 0.4908, 0.5253, 0.6651], ["O", 0.9803, 0.1461, 0.8455], ["O", 0.3406, 0.1831, 0.9592], ["O", 0.834, 0.1816, 0.958], ["Tm", 0.6856, 0.6661, 0.9313], ["O", 0.3643, 0.2029, 0.6662], ["O", 0.9243, 0.7572, 0.7111], ["Ti", 0.3065, 0.1925, 0.7629], ["Tm", 0.5383, 0.3858, 0.6871], ["O", 0.0163, 0.3285, 0.7214], ["Ti", 0.9918, 0.7325, 0.9339], ["Tm", 0.8936, 0.2182, 0.7618], ["O", 0.4898, 0.9859, 0.6643], ["O", 0.4508, 0.3035, 0.7326], ["O", 0.1789, 0.0153, 0.7794], ["Tm", 0.3388, 0.0101, 0.934], ["O", 0.9871, 0.031, 0.9592], ["Tm", 0.0892, 0.7086, 0.6959], ["O", 0.5476, 0.8442, 0.7226], ["Tm", 0.4117, 0.7268, 0.8064], ["Tm", 0.8574, 0.361, 0.6933], ["O", 0.5359, 0.6682, 0.9045], ["O", 0.3371, 0.6466, 0.9616], ["O", 0.9725, 0.9821, 0.6672], ["O", 0.6851, 0.4734, 0.913], ["Tm", 0.5313, 0.3528, 0.8181], ["O", 0.1779, 0.8588, 0.6628], ["Tm", 0.9847, 0.3018, 0.874], ["O", 0.1531, 0.3818, 0.905], ["O", 0.9594, 0.099, 0.9059], ["Tm", 0.0186, 0.9571, 0.8747], ["O", 0.4596, 0.1701, 0.7835], ["O", 0.1912, 0.0495, 0.8456], ["O", 0.7223, 0.4405, 0.7165], ["Tm", 0.5046, 0.5088, 0.756], ["O", 0.3486, 0.5155, 0.7325], ["Ti", 0.1858, 0.5118, 0.9396], ["O", 0.001, 0.5298, 0.6662], ["Tm", 0.7866, 0.6886, 0.8066], ["O", 0.6644, 0.8396, 0.6685], ["Tm", 0.6942, 0.8511, 0.7552], ["Tm", 0.4527, 0.6529, 0.6971], ["Tm", 0.2554, 0.7481, 0.8692], ["O", 0.0274, 0.4902, 0.9605], ["O", 0.7522, 0.1949, 0.7272], ["O", 0.2053, 0.8996, 0.7244], ["Tm", 0.6166, 0.2572, 0.7481], ["O", 0.8537, 0.6564, 0.961], ["O", 0.3509, 0.8777, 0.8276], ["Ti", 0.8274, 0.0349, 0.9364], ["O", 0.9715, 0.5741, 0.7378], ["O", 0.9799, 0.586, 0.9139], ["Tm", 0.3413, 0.0249, 0.6874], ["O", 0.3316, 0.6255, 0.848], ["O", 0.5347, 0.4951, 0.9595], ["O", 0.4698, 0.9581, 0.9597], ["O", 0.2676, 0.6923, 0.7741], ["O", 0.9755, 0.4681, 0.85], ["Tm", 0.914, 0.4724, 0.8047], ["Tm", 0.4805, 0.8082, 0.9283], ["O", 0.2682, 0.6898, 0.7088], ["Tm", 0.3767, 0.8613, 0.7428], ["O", 0.6786, 0.986, 0.9117], ["O", 0.4168, 0.3822, 0.8514], ["O", 0.685, 0.0354, 0.8424], ["O", 0.8399, 0.0267, 0.7865], ["O", 0.3606, 0.3423, 0.7862], ["Ti", 0.8231, 0.6061, 0.7386], ["O", 0.8936, 0.7788, 0.9073], ["Ti", 0.8309, 0.0138, 0.8275], ["O", 0.8418, 0.1772, 0.6687], ["Ti", 0.8217, 0.8257, 0.6858], ["O", 0.8057, 0.6892, 0.662], ["O", 0.1709, 0.3385, 0.6661], ["Tm", 0.3591, 0.1896, 0.8733], ["O", 0.6745, 0.3274, 0.6651], ["Tm", 0.6512, 0.024, 0.6946], ["O", 0.8065, 0.2791, 0.8958], ["O", 0.1633, 0.1563, 0.7335], ["Ti", 0.5214, 0.3468, 0.9336], ["Tm", 0.0402, 0.9354, 0.7419], ["O", 0.0354, 0.4051, 0.7819], ["O", 0.7438, 0.258, 0.7882], ["Tm", 0.8247, 0.381, 0.9358], ["Tm", 0.1637, 0.1991, 0.9318], ["O", 0.6899, 0.8447, 0.9573], ["O", 0.2717, 0.6425, 0.9087], ["O", 0.9823, 0.6918, 0.8043], ["O", 0.7359, 0.5082, 0.8343], ["Tm", 0.8811, 0.5754, 0.8712], ["O", 0.1525, 0.8368, 0.9571], ["O", 0.4027, 0.9162, 0.8968], ["O", 0.1922, 0.0452, 0.9062], ["O", 0.5412, 0.9162, 0.7795], ["Tm", 0.5553, 0.0712, 0.8099], ["Tm", 0.1639, 0.52, 0.7439], ["O", 0.6964, 0.4955, 0.7731], ["O", 0.8438, 0.8595, 0.8387], ["O", 0.1885, 0.3638, 0.9614], ["O", 0.6423, 0.3123, 0.9615], ["Tm", 0.0473, 0.1858, 0.6951], ["Tm", 0.1645, 0.8873, 0.8169], ["O", 0.8571, 0.97, 0.7201], ["O", 0.5775, 0.6782, 0.7895], ["O", 0.5266, 0.1888, 0.8467]]}, "structure_after_r2scan": {"lattice_angstrom": [[9.567, 5.524, 0.0], [-9.567, 5.524, 0.0], [0.0, 0.0, 44.913]], "sites_fractional": [["Ga", 0.9979, 0.5033, 0.6259], ["Ga", 0.1681, 0.8413, 0.6229], ["Ga", 0.999, 0.9996, 0.6248], ["Ga", 0.1651, 0.3359, 0.6269], ["Ga", 0.3313, 0.6685, 0.6161], ["Ga", 0.3367, 0.177, 0.6254], ["Ga", 0.4988, 0.5074, 0.6244], ["Ga", 0.6671, 0.8344, 0.6255], ["Ga", 0.4994, 0.0036, 0.6243], ["Ga", 0.6675, 0.3347, 0.6246], ["Ga", 0.8302, 0.668, 0.6219], ["Ga", 0.8344, 0.1699, 0.6272], ["N", 0.1648, 0.6701, 0.61], ["N", 0.3361, 0.0087, 0.6098], ["N", 0.1655, 0.1684, 0.6113], ["N", 0.3293, 0.5003, 0.6095], ["N", 0.501, 0.8355, 0.6103], ["N", 0.5026, 0.3414, 0.6104], ["N", 0.6633, 0.6706, 0.609], ["N", 0.8326, 0.0028, 0.6112], ["N", 0.6685, 0.1676, 0.6106], ["N", 0.8333, 0.5024, 0.6098], ["N", 0.9994, 0.8359, 0.6093], ["N", 0.9989, 0.3368, 0.6115], ["Ga", 0.1638, 0.6665, 0.566], ["Ga", 0.3343, 0.0022, 0.5669], ["Ga", 0.1666, 0.1666, 0.5677], ["Ga", 0.3326, 0.4974, 0.5661], ["Ga", 0.5027, 0.8357, 0.5662], ["Ga", 0.5006, 0.3342, 0.5673], ["Ga", 0.6658, 0.6672, 0.5665], ["Ga", 0.8335, 0.0011, 0.5677], ["Ga", 0.668, 0.1673, 0.5674], ["Ga", 0.8331, 0.4998, 0.5669], ["Ga", 0.9996, 0.8342, 0.5665], ["Ga", 0.9995, 0.3333, 0.568], ["N", 0.0, 0.5, 0.5526], ["N", 0.1667, 0.8333, 0.5526], ["N", 0.0, 0.0, 0.5526], ["N", 0.1667, 0.3333, 0.5526], ["N", 0.3333, 0.6667, 0.5526], ["N", 0.3333, 0.1667, 0.5526], ["N", 0.5, 0.5, 0.5526], ["N", 0.6667, 0.8333, 0.5526], ["N", 0.5, 0.0, 0.5526], ["N", 0.6667, 0.3333, 0.5526], ["N", 0.8333, 0.6667, 0.5526], ["N", 0.8333, 0.1667, 0.5526], ["Ga", 0.0, 0.5, 0.5091], ["Ga", 0.1667, 0.8333, 0.5091], ["Ga", 0.0, 0.0, 0.5091], ["Ga", 0.1667, 0.3333, 0.5091], ["Ga", 0.3333, 0.6667, 0.5091], ["Ga", 0.3333, 0.1667, 0.5091], ["Ga", 0.5, 0.5, 0.5091], ["Ga", 0.6667, 0.8333, 0.5091], ["Ga", 0.5, 0.0, 0.5091], ["Ga", 0.6667, 0.3333, 0.5091], ["Ga", 0.8333, 0.6667, 0.5091], ["Ga", 0.8333, 0.1667, 0.5091], ["N", 0.1667, 0.6667, 0.4948], ["N", 0.3333, 1.0, 0.4948], ["N", 0.1667, 0.1667, 0.4948], ["N", 0.3333, 0.5, 0.4948], ["N", 0.5, 0.8333, 0.4948], ["N", 0.5, 0.3333, 0.4948], ["N", 0.6667, 0.6667, 0.4948], ["N", 0.8333, 1.0, 0.4948], ["N", 0.6667, 0.1667, 0.4948], ["N", 0.8333, 0.5, 0.4948], ["N", 0.0, 0.8333, 0.4948], ["N", 1.0, 0.3333, 0.4948], ["Ga", 0.1667, 0.6667, 0.4512], ["Ga", 0.3333, 1.0, 0.4512], ["Ga", 0.1667, 0.1667, 0.4512], ["Ga", 0.3333, 0.5, 0.4512], ["Ga", 0.5, 0.8333, 0.4512], ["Ga", 0.5, 0.3333, 0.4512], ["Ga", 0.6667, 0.6667, 0.4512], ["Ga", 0.8333, 1.0, 0.4512], ["Ga", 0.6667, 0.1667, 0.4512], ["Ga", 0.8333, 0.5, 0.4512], ["Ga", 0.0, 0.8333, 0.4512], ["Ga", 1.0, 0.3333, 0.4512], ["N", 0.0, 0.5, 0.437], ["N", 0.1667, 0.8333, 0.437], ["N", 0.0, 0.0, 0.437], ["N", 0.1667, 0.3333, 0.437], ["N", 0.3333, 0.6667, 0.437], ["N", 0.3333, 0.1667, 0.437], ["N", 0.5, 0.5, 0.437], ["N", 0.6667, 0.8333, 0.437], ["N", 0.5, 0.0, 0.437], ["N", 0.6667, 0.3333, 0.437], ["N", 0.8333, 0.6667, 0.437], ["N", 0.8333, 0.1667, 0.437], ["Ga", 0.0, 0.5, 0.3934], ["Ga", 0.1667, 0.8333, 0.3934], ["Ga", 0.0, 0.0, 0.3934], ["Ga", 0.1667, 0.3333, 0.3934], ["Ga", 0.3333, 0.6667, 0.3934], ["Ga", 0.3333, 0.1667, 0.3934], ["Ga", 0.5, 0.5, 0.3934], ["Ga", 0.6667, 0.8333, 0.3934], ["Ga", 0.5, 0.0, 0.3934], ["Ga", 0.6667, 0.3333, 0.3934], ["Ga", 0.8333, 0.6667, 0.3934], ["Ga", 0.8333, 0.1667, 0.3934], ["N", 0.1667, 0.6667, 0.3792], ["N", 0.3333, 1.0, 0.3792], ["N", 0.1667, 0.1667, 0.3792], ["N", 0.3333, 0.5, 0.3792], ["N", 0.5, 0.8333, 0.3792], ["N", 0.5, 0.3333, 0.3792], ["N", 0.6667, 0.6667, 0.3792], ["N", 0.8333, 1.0, 0.3792], ["N", 0.6667, 0.1667, 0.3792], ["N", 0.8333, 0.5, 0.3792], ["N", 0.0, 0.8333, 0.3792], ["N", 1.0, 0.3333, 0.3792], ["H", 0.3333, 1.0, 0.3564], ["H", 0.1667, 0.1667, 0.3564], ["H", 0.3333, 0.5, 0.3564], ["H", 0.5, 0.8333, 0.3564], ["H", 0.6667, 0.6667, 0.3564], ["H", 0.6667, 0.1667, 0.3564], ["H", 0.8333, 0.5, 0.3564], ["H", 0.0, 0.8333, 0.3564], ["H", 1.0, 0.3333, 0.3564], ["Ga", 0.0056, 0.4963, 0.0019], ["Ga", 0.1661, 0.8315, 0.9998], ["Ga", 0.9977, 0.0004, 0.9993], ["Ga", 0.17, 0.3332, 0.0019], ["Ga", 0.3365, 0.6631, 0.0022], ["Ga", 0.3342, 0.1666, 0.0001], ["Ga", 0.5015, 0.4952, 0.9994], ["Ga", 0.6699, 0.8312, 0.9993], ["Ga", 0.4992, 0.9926, 0.9991], ["Ga", 0.6599, 0.3253, 0.0019], ["Ga", 0.8356, 0.6613, 0.0022], ["Ga", 0.8335, 0.1658, 1.0], ["N", 0.1688, 0.667, 0.0145], ["N", 0.333, 0.9977, 0.0137], ["N", 0.1665, 0.1638, 0.0143], ["N", 0.3382, 0.4975, 0.0155], ["N", 0.5037, 0.8294, 0.0146], ["N", 0.4981, 0.3306, 0.0156], ["N", 0.6688, 0.6641, 0.0138], ["N", 0.8316, 0.9989, 0.0144], ["N", 0.6647, 0.1601, 0.0144], ["N", 0.8345, 0.4928, 0.0145], ["N", 0.0003, 0.8333, 0.0139], ["N", 0.0006, 0.3286, 0.0153], ["Ga", 0.1671, 0.6674, 0.0581], ["Ga", 0.3336, 0.0, 0.0573], ["Ga", 0.1667, 0.1661, 0.0577], ["Ga", 0.3345, 0.4995, 0.0583], ["Ga", 0.5012, 0.8335, 0.0577], ["Ga", 0.4992, 0.3332, 0.0583], ["Ga", 0.6662, 0.6665, 0.0575], ["Ga", 0.8329, 0.9999, 0.0576], ["Ga", 0.6662, 0.1651, 0.0577], ["Ga", 0.8333, 0.4986, 0.0581], ["Ga", 0.0005, 0.8343, 0.0576], ["Ga", 0.9997, 0.332, 0.0583], ["N", 0.0, 0.5, 0.0721], ["N", 0.1667, 0.8333, 0.0721], ["N", 0.0, 0.0, 0.0721], ["N", 0.1667, 0.3333, 0.0721], ["N", 0.3333, 0.6667, 0.0721], ["N", 0.3333, 0.1667, 0.0721], ["N", 0.5, 0.5, 0.0721], ["N", 0.6667, 0.8333, 0.0721], ["N", 0.5, 0.0, 0.0721], ["N", 0.6667, 0.3333, 0.0721], ["N", 0.8333, 0.6667, 0.0721], ["N", 0.8333, 0.1667, 0.0721], ["Ga", 0.0, 0.5, 0.1157], ["Ga", 0.1667, 0.8333, 0.1157], ["Ga", 0.0, 0.0, 0.1157], ["Ga", 0.1667, 0.3333, 0.1157], ["Ga", 0.3333, 0.6667, 0.1157], ["Ga", 0.3333, 0.1667, 0.1157], ["Ga", 0.5, 0.5, 0.1157], ["Ga", 0.6667, 0.8333, 0.1157], ["Ga", 0.5, 0.0, 0.1157], ["Ga", 0.6667, 0.3333, 0.1157], ["Ga", 0.8333, 0.6667, 0.1157], ["Ga", 0.8333, 0.1667, 0.1157], ["N", 0.1667, 0.6667, 0.1299], ["N", 0.3333, 1.0, 0.1299], ["N", 0.1667, 0.1667, 0.1299], ["N", 0.3333, 0.5, 0.1299], ["N", 0.5, 0.8333, 0.1299], ["N", 0.5, 0.3333, 0.1299], ["N", 0.6667, 0.6667, 0.1299], ["N", 0.8333, 1.0, 0.1299], ["N", 0.6667, 0.1667, 0.1299], ["N", 0.8333, 0.5, 0.1299], ["N", 0.0, 0.8333, 0.1299], ["N", 1.0, 0.3333, 0.1299], ["Ga", 0.1667, 0.6667, 0.1735], ["Ga", 0.3333, 1.0, 0.1735], ["Ga", 0.1667, 0.1667, 0.1735], ["Ga", 0.3333, 0.5, 0.1735], ["Ga", 0.5, 0.8333, 0.1735], ["Ga", 0.5, 0.3333, 0.1735], ["Ga", 0.6667, 0.6667, 0.1735], ["Ga", 0.8333, 1.0, 0.1735], ["Ga", 0.6667, 0.1667, 0.1735], ["Ga", 0.8333, 0.5, 0.1735], ["Ga", 0.0, 0.8333, 0.1735], ["Ga", 1.0, 0.3333, 0.1735], ["N", 0.0, 0.5, 0.1877], ["N", 0.1667, 0.8333, 0.1877], ["N", 0.0, 0.0, 0.1877], ["N", 0.1667, 0.3333, 0.1877], ["N", 0.3333, 0.6667, 0.1877], ["N", 0.3333, 0.1667, 0.1877], ["N", 0.5, 0.5, 0.1877], ["N", 0.6667, 0.8333, 0.1877], ["N", 0.5, 0.0, 0.1877], ["N", 0.6667, 0.3333, 0.1877], ["N", 0.8333, 0.6667, 0.1877], ["N", 0.8333, 0.1667, 0.1877], ["Ga", 0.0, 0.5, 0.2313], ["Ga", 0.1667, 0.8333, 0.2313], ["Ga", 0.0, 0.0, 0.2313], ["Ga", 0.1667, 0.3333, 0.2313], ["Ga", 0.3333, 0.6667, 0.2313], ["Ga", 0.3333, 0.1667, 0.2313], ["Ga", 0.5, 0.5, 0.2313], ["Ga", 0.6667, 0.8333, 0.2313], ["Ga", 0.5, 0.0, 0.2313], ["Ga", 0.6667, 0.3333, 0.2313], ["Ga", 0.8333, 0.6667, 0.2313], ["Ga", 0.8333, 0.1667, 0.2313], ["N", 0.1667, 0.6667, 0.2456], ["N", 0.3333, 1.0, 0.2456], ["N", 0.1667, 0.1667, 0.2456], ["N", 0.3333, 0.5, 0.2456], ["N", 0.5, 0.8333, 0.2456], ["N", 0.5, 0.3333, 0.2456], ["N", 0.6667, 0.6667, 0.2456], ["N", 0.8333, 1.0, 0.2456], ["N", 0.6667, 0.1667, 0.2456], ["N", 0.8333, 0.5, 0.2456], ["N", 0.0, 0.8333, 0.2456], ["N", 1.0, 0.3333, 0.2456], ["H", 0.3333, 1.0, 0.2683], ["H", 0.1667, 0.1667, 0.2683], ["H", 0.3333, 0.5, 0.2683], ["H", 0.5, 0.8333, 0.2683], ["H", 0.6667, 0.6667, 0.2683], ["H", 0.6667, 0.1667, 0.2683], ["H", 0.8333, 0.5, 0.2683], ["H", 0.0, 0.8333, 0.2683], ["H", 1.0, 0.3333, 0.2683], ["O", 0.8226, 0.7502, 0.7634], ["Tm", 0.3644, 0.4944, 0.8809], ["O", 0.4845, 0.0485, 0.7215], ["O", 0.3686, 0.3256, 0.9099], ["O", 0.4965, 0.1786, 0.91], ["O", 0.0541, 0.7484, 0.8621], ["Tm", 0.6034, 0.0899, 0.8837], ["O", 0.6141, 0.5997, 0.7213], ["O", 0.4851, 0.5241, 0.6645], ["O", 0.9811, 0.1237, 0.8455], ["O", 0.3359, 0.1745, 0.9589], ["O", 0.8305, 0.1754, 0.9579], ["Tm", 0.6834, 0.656, 0.9307], ["O", 0.3613, 0.2018, 0.6662], ["O", 0.9062, 0.7453, 0.7116], ["Ti", 0.2892, 0.1635, 0.7634], ["Tm", 0.5348, 0.388, 0.6887], ["O", 0.0078, 0.3208, 0.7218], ["Ti", 0.9892, 0.7236, 0.9342], ["Tm", 0.8864, 0.1998, 0.7619], ["O", 0.4885, 0.9861, 0.6644], ["O", 0.4299, 0.2759, 0.7328], ["O", 0.1588, 0.989, 0.7801], ["Tm", 0.3337, 0.9996, 0.9343], ["O", 0.9831, 0.0239, 0.9594], ["Tm", 0.0749, 0.7035, 0.6957], ["O", 0.5342, 0.8221, 0.7224], ["Tm", 0.3882, 0.7006, 0.8064], ["Tm", 0.8492, 0.3558, 0.6946], ["O", 0.5352, 0.6597, 0.9034], ["O", 0.3323, 0.6381, 0.9619], ["O", 0.9741, 0.9843, 0.6667], ["O", 0.6816, 0.4629, 0.9127], ["Tm", 0.5214, 0.3292, 0.8174], ["O", 0.1757, 0.8571, 0.6628], ["Tm", 0.9739, 0.2775, 0.8739], ["O", 0.145, 0.3671, 0.9047], ["O", 0.951, 0.0903, 0.906], ["Tm", 0.0132, 0.9322, 0.8729], ["O", 0.4429, 0.138, 0.7836], ["O", 0.1882, 0.0216, 0.8447], ["O", 0.7064, 0.4155, 0.7177], ["Tm", 0.4786, 0.4802, 0.7581], ["O", 0.3289, 0.5078, 0.7361], ["Ti", 0.1825, 0.5005, 0.9398], ["O", 0.9948, 0.5231, 0.6662], ["Tm", 0.7691, 0.6661, 0.8074], ["O", 0.6679, 0.8392, 0.6676], ["Tm", 0.6746, 0.8318, 0.7571], ["Tm", 0.4269, 0.6294, 0.6986], ["Tm", 0.2443, 0.7306, 0.8705], ["O", 0.0258, 0.4821, 0.9608], ["O", 0.7449, 0.1808, 0.7276], ["O", 0.1933, 0.8935, 0.7244], ["Tm", 0.6036, 0.2366, 0.7487], ["O", 0.8495, 0.6436, 0.9611], ["O", 0.3484, 0.8573, 0.8294], ["Ti", 0.8228, 0.0256, 0.9366], ["O", 0.9534, 0.5574, 0.7347], ["O", 0.9801, 0.5781, 0.9143], ["Tm", 0.3368, 0.0234, 0.6883], ["O", 0.3123, 0.602, 0.8484], ["O", 0.5307, 0.4877, 0.9591], ["O", 0.4664, 0.9492, 0.9598], ["O", 0.2404, 0.6909, 0.7761], ["O", 0.9639, 0.4439, 0.8494], ["Tm", 0.8955, 0.4515, 0.805], ["Tm", 0.4765, 0.7964, 0.9282], ["O", 0.2528, 0.6801, 0.7094], ["Tm", 0.3636, 0.8487, 0.7429], ["O", 0.6735, 0.9767, 0.9121], ["O", 0.4104, 0.3649, 0.8508], ["O", 0.69, 0.032, 0.8435], ["O", 0.8297, 0.0057, 0.7868], ["O", 0.3417, 0.3098, 0.7874], ["Ti", 0.797, 0.5876, 0.738], ["O", 0.8914, 0.7713, 0.9085], ["Ti", 0.8259, 0.9971, 0.828], ["O", 0.8373, 0.1727, 0.669], ["Ti", 0.8241, 0.8295, 0.6844], ["O", 0.8133, 0.6918, 0.6613], ["O", 0.1703, 0.3393, 0.6667], ["Tm", 0.3508, 0.1717, 0.8728], ["O", 0.6719, 0.3332, 0.6649], ["Tm", 0.6458, 0.0098, 0.6955], ["O", 0.8012, 0.2776, 0.8954], ["O", 0.1421, 0.139, 0.7355], ["Ti", 0.5154, 0.3362, 0.9331], ["Tm", 0.0185, 0.9171, 0.7435], ["O", 0.0218, 0.3884, 0.7824], ["O", 0.731, 0.2352, 0.7882], ["Tm", 0.8212, 0.3717, 0.9367], ["Tm", 0.1566, 0.1876, 0.931], ["O", 0.6849, 0.8338, 0.9572], ["O", 0.2722, 0.6276, 0.9087], ["O", 0.9644, 0.6711, 0.8025], ["O", 0.7265, 0.4851, 0.8343], ["Tm", 0.8653, 0.5406, 0.8722], ["O", 0.1484, 0.8294, 0.9577], ["O", 0.396, 0.9039, 0.8977], ["O", 0.184, 0.0302, 0.9059], ["O", 0.5269, 0.8909, 0.7798], ["Tm", 0.5477, 0.0489, 0.8106], ["Tm", 0.1404, 0.5139, 0.7451], ["O", 0.6746, 0.4697, 0.7742], ["O", 0.8292, 0.839, 0.8392], ["O", 0.1858, 0.3539, 0.9613], ["O", 0.6374, 0.3043, 0.9617], ["Tm", 0.0443, 0.1838, 0.6956], ["Tm", 0.1565, 0.8559, 0.8152], ["O", 0.841, 0.955, 0.7199], ["O", 0.5588, 0.6549, 0.7902], ["O", 0.5192, 0.1697, 0.8468]]}, "definitions": "The barrier for holes is the channel's valence edge less the insulator's, and that for electrons is the insulator's conduction edge less the channel's. By our own rule, the glass's valence edge passes over one filled level for every 20 anions, which in oxides usually puts it 0.2 to 0.7 eV under the highest, and with nitrogen can put it further. Its conduction edge passes over up to as many empty levels that are spread over fewer than ten atoms.", "run_times": ["r²SCAN and HSE06 on the channel's crystal in our DFT code (4 atoms): 11 s on 16 vCPUs (Intel Xeon).", "melt, quench and vibrations of the glass with PET-MAD, 6 runs (104 atoms): 790 to 1,657 s each on 4 vCPUs (AMD EPYC, Intel Xeon).", "r²SCAN relaxation of the glass in our DFT code, 6 runs (104 atoms): 150 to 540 s each on 16 vCPUs (AMD EPYC, Intel Xeon).", "levels of the glass in our DFT code, once with HSE06 and twice with dielectric-dependent PBE0, 6 runs (104 atoms): 313 to 542 s each on 16 vCPUs (AMD EPYC, Intel Xeon).", "melt and quench of the insulator on the channel with PET-MAD, 10 runs (281 atoms): 773 to 3,051 s each on 16 vCPUs (AMD EPYC, Intel Xeon).", "r²SCAN relaxation of the stack in our DFT code, 10 runs (371 atoms): 393 to 1,721 s each on 16 vCPUs (AMD EPYC, Intel Xeon)."]}